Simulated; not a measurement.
{"step": "SiH3Cl* → SiH3* + Cl*", "covered_by": "(Cp)*, 3 in the cell, or 1.9 a nm²", "abbreviations": {"Cp": "cyclopentadienyl, C5H5"}, "face": "CoSi(100)", "about": "Part of a network of reactions for the thermal atomic layer deposition of CoSi on itself. The slab was cut from the crystal at rev-vdW-DF2's lattice (a = 4.419 Å), and is 7.5 Å thick, with its lowest 50% of atoms held and Co and Si outermost. In rev-vdW-DF2 it had the lowest surface energy, by only 1 to 3%, of 29 endings of 6 low-index faces that aren't polar, each in its smallest cell, at chemical potentials midway between those of the film's equilibria with its two neighbouring solids. In rev-vdW-DF2's tests of this slab with Cl, CO and an adatom, a finer k-mesh than the energies' moved an energy of adsorption by up to 0.008 eV (0.5%), a wider cell (where the site was the same) by 0.005 eV (0.3%), and more held layers by 0.01 eV (0.7%), where the percentages are of those energies' mean size. The clean slab has no moment in rev-vdW-DF2, but r²SCAN+rVV10 has a magnetic state that is 20 meV an atom lower, which isn't used.", "method": "Plane-wave PAW DFT in our DFT code. rev-vdW-DF2 made the structures and vibrations, from starts that learned potentials proposed, and r²SCAN+rVV10, optB88-vdW and RPBE are single points on those structures. optB88-vdW is close kin to rev-vdW-DF2, so their agreement shows little. RPBE has no dispersion, so it binds large fragments too weakly, to the slab and to each other. A star marks what is adsorbed. Energies are electronic, with no zero-point energy unless they say so. PET-MAD ran with D3 dispersion. The slab is Co64Si64, with its lowest 64 atoms held, in a cell of 1.56 nm² by 25 Å, with a dipole correction. Its k-mesh is 2×2 shifted for structures and 2×2 shifted for energies, which are extrapolated from a Gaussian smearing of 0.2 eV. Each energy had a search for lower electronic states. rev-vdW-DF2's also tested for a magnet, and the other methods have spin only where it found one. In a bond or a structure the slab's atoms are marked (s) and the layer's (l), and z is from the slab's highest atom under the layer alone. Atoms count as bonded within 1.22 times the sum of their covalent radii plus 0.1 Å, and hollows of different stacking aren't told apart. Wavenumbers are with the slab held still, so by the reduced mass the stretch of a bond to one of its atoms is too low, by up to about half where that atom is much the lighter. The layer is held still too, so the stretch of a heavy atom's bond to one of its light atoms can be several times too low. The layer's copies are spectators, and whatever the equation names is added to them. Every structure has that same count, which stay whole on the slab but are arranged anew, and its energy is taken against the layer alone, as its own search arranged it, which needn't be the lowest way. What is added can squeeze the spectators into the rest of a small cell, which can cost more than on a wide face at this coverage. Only a metal atom that is added, bare or in a complex, may bond to spectators, and not if one of its ligands is their like. Any other bond to one counts as another species, and so as another step. Whether such a layer would form, or last at a process's temperature, isn't tested here. Each reactant and product is at its lowest found, in a cell of its own with the whole layer. But SiH3Cl* was sought by landing the free molecule, so a lower form may lie behind a barrier. A path may pass through such a form, and the values still count from the given one.", "the_layer_alone_in_rev-vdW-DF2": {"copies_by_their_bonds": {"C to 1 Co (×2); C to 1 Si": 3}}, "search": "The learned potential PET-MAD began 18 scans and 40 guesses with the bonds half made, tried tops in 64 further arrangements of the spectators, and refined the lowest. DFT tried 2 of its lowest paths, and a lower one may exist. Moves between sites, of the spectators too, are taken to be faster than the step.", "known_errors": ["Against 15 barriers of small molecules on Ru, Rh, Ir and NiAl, derived from measurements (three are those of functionals that match molecular beams, one of them RPBE), the mean absolute error was 0.41 eV (46% of the mean size) in rev-vdW-DF2, 0.50 (55%) in r²SCAN+rVV10, 0.35 (39%) in optB88-vdW and 0.16 (18%) in RPBE. On average rev-vdW-DF2 put the 7 from the gas 0.56 eV (77%) too low, the 5 splittings on the surface 0.29 eV (31%) too low and the 3 recombinations 0.28 eV (22%) too high. In rev-vdW-DF2, 29 differences between them of over 0.2 eV (0.87 on average) were 58% off, and 86% had the right sign. So rev-vdW-DF2 missed our pass mark (0.2 eV and 25%, with differences under 50% off and 85% right in sign). RPBE met it. Trends between faces are barely tested. No measured case had a halogen, a precursor or a large ligand, or was on Mo or a silicide.", "That check is of clean faces. Among spectators only two values were checked, water's binding among O on Ru and CO's barrier to burning among O on Rh (with 0.44 of a layer, against the measured 0.5), and the mean absolute error was 0.18 eV (20% of the mean size) in rev-vdW-DF2, 0.33 (37%) in r²SCAN+rVV10, 0.18 (21%) in optB88-vdW and 0.27 (30%) in RPBE. These are too few for a pass.", "A lower arrangement may exist. A fragment that is no step's reactant has seldom had such a start.", "Of 161 random states and tops on covered faces, a search twice as long from another seed found one lower by over 0.1 eV for 29 (18%), by 1.12 eV at most, and only a higher one for 25. It found one for 1 of the 2 that had none.", "In 14 random cases with no spin in the narrower cells, VASP's r²SCAN+rVV10 gave the saddles' heights over their two ends within 0.008 eV of this program's on average (1.0% of their mean size), and 0.04 eV at worst."], "outcome": "The top is a saddle that was converged on DFT's forces, with a negative curvature along its mode. DFT relaxations from its two sides gave the structures before and after it. Those could stop at 0.05 eV/Å, so either may be a shelf and no true minimum.", "top_above_the_reactants_eV": {"covered": {"rev-vdW-DF2": 0.6, "r²SCAN+rVV10": 0.61, "optB88-vdW": 0.56, "RPBE": 0.59, "range": "0.05 eV, 8% of their mean size (0.05 eV without RPBE)"}}, "top_above_the_free_molecule_eV": {"covered": {"rev-vdW-DF2": -1.09, "r²SCAN+rVV10": -1.29, "optB88-vdW": -1.07, "RPBE": -0.13, "range": "1.16 eV, 130% of their mean size (0.22 eV without RPBE)", "signs": "agree"}, "clean": {"rev-vdW-DF2": -1.17, "r²SCAN+rVV10": -1.34, "optB88-vdW": -1.11, "RPBE": -0.36}}, "top_above_the_products_eV": {"covered": {"rev-vdW-DF2": 0.68, "r²SCAN+rVV10": 0.75, "optB88-vdW": 0.6, "RPBE": 0.64, "range": "0.15 eV, 22% of their mean size (0.15 eV without RPBE)"}, "clean": {"rev-vdW-DF2": 0.45, "r²SCAN+rVV10": 0.59, "optB88-vdW": 0.34, "RPBE": 0.42}}, "reaction_energy_eV": {"covered": {"rev-vdW-DF2": -0.09, "r²SCAN+rVV10": -0.14, "optB88-vdW": -0.04, "RPBE": -0.05, "range": "0.10 eV, of values near zero (0.10 eV without RPBE)", "signs": "agree"}}, "rise_of_the_top_from_the_clean_face_eV": {"rev-vdW-DF2": 0.08, "r²SCAN+rVV10": 0.06, "optB88-vdW": 0.04, "RPBE": 0.23, "range": "0.19 eV, 185% of their mean size (0.04 eV without RPBE)", "signs": "agree"}, "entrance": "PET-MAD pressed the molecule through the layer onto the slab and lifted it off in several ways, and DFT relaxed only the highest point of the lowest one or two, with the height of its centre held and springs that keep its bonds from stretching far, which can raise it. A point whose layer then moved by over 0.8 Å is passed over, so the easiest way in may be lower. It lay 4.0 Å from the slab, and at -0.21 eV against the free molecule in rev-vdW-DF2. So no clear barrier over the gas was seen, but the potential may hide one further in.", "rates": {"about": "By transition-state theory, at kT/h over the highest in free energy of the top and the two sides, with no tunnelling, diffusion or count of equivalent paths. Where two fragments meet, a constant is per site, and is to be multiplied by both coverages. The adsorbate's atoms vibrate harmonically on a rigid slab, with imaginary modes and those under 50 cm⁻¹ raised to that, which understates the entropy of what is loosely bound. They leave out the layer's own vibrations and the entropy of its arrangements.", "°C": [200, 300, 400], "forward": {"rev-vdW-DF2_zero_point_change_to_the_top_eV": -0.01, "rev-vdW-DF2_prefactor_over_the_top_at_300_°C_per_s": "6.1e+12", "log10_rate_constant_per_s": {"rev-vdW-DF2": [6.6, 7.7, 8.5], "r²SCAN+rVV10": [6.4, 7.5, 8.3], "optB88-vdW": [7.0, 8.0, 8.7], "RPBE": [6.6, 7.7, 8.5], "range": [0.6, 0.5, 0.4], "range_without_RPBE": [0.6, 0.5, 0.4]}}, "backward": {"rev-vdW-DF2_zero_point_change_to_the_top_eV": 0.01, "rev-vdW-DF2_prefactor_over_the_top_at_300_°C_per_s": "3.7e+12", "log10_rate_constant_per_s": {"rev-vdW-DF2": [5.2, 6.5, 7.4], "r²SCAN+rVV10": [4.4, 5.9, 6.9], "optB88-vdW": [6.0, 7.2, 8.0], "RPBE": [5.6, 6.8, 7.7], "range": [1.6, 1.3, 1.1], "range_without_RPBE": [1.6, 1.3, 1.1]}}, "from_the_gas": {"about": "Of an ideal gas that is trapped at every collision, and then either leaves or takes this step, on 15 sites a nm². It assumes a free way to where the path begins, which may be a ready hole in the layer, so the real chance may be orders of magnitude lower.", "collisions_per_site_and_s_at_10_Pa": [9900.0, 9000.0, 8300.0], "log10_chance_per_collision_if_the_way_in_is_free": {"rev-vdW-DF2": [0.0, 0.0, 0.0], "r²SCAN+rVV10": [0.0, 0.0, 0.0], "optB88-vdW": [0.0, 0.0, 0.0], "RPBE": [-2.9, -3.1, -3.1], "range": [2.9, 3.1, 3.1], "range_without_RPBE": [0.0, 0.0, 0.0]}}}, "in_rev-vdW-DF2": {"apart": {"SiH3Cl*": "Si to 1 Co; H to 1 Co; Cl to 1 Co", "Cl*": "Cl to 1 Co", "SiH3*": "Si to 2 Co and 2 Si; H to 1 Co"}, "along_the_path": {"before": {"eV_against_the_top_on_the_structures_mesh": -0.13, "parting_Si1–Cl5_Å": 2.38, "bonded": "Si to 1 Co and 1 Si; H to 1 Co; Cl to 1 Co"}, "top": {"eV_against_the_top_on_the_structures_mesh": 0.0, "parting_Si1–Cl5_Å": 2.88, "bonded": "Si to 1 Co and 1 Si; H to 1 Co; Cl to 1 Co"}, "after": {"eV_against_the_top_on_the_structures_mesh": -0.09, "parting_Si1–Cl5_Å": 3.52, "bonded": "Si to 1 Co and 1 Si; H to 1 Co; Cl to 1 Co"}}, "at_the_top": {"bonds_to_the_slab_Å": {"Si1–Co(s)": [2.3], "Si1–Si(s)": [2.46], "H3–Co(s)": [1.6], "Cl5–Co(s)": [2.25]}, "own_bonds_Å": {"Si1–H2": 1.49, "Si1–H3": 1.69, "Si1–H4": 1.5}, "bader_charge_e": -0.48, "bader_charges_e": {"Si1": 1.86, "H2": -0.64, "H3": -0.5, "H4": -0.64, "Cl5": -0.56}, "work_function_eV": {"the_layer_alone": 4.33, "with_it": 4.55}, "wavenumbers_cm-1": "26i 67 105 158 229 285 401 460 615 704 900 1172 1568 2117 2159", "to_the_nearest_spectators_Å": ["Cl5–H(l) 2.86", "H3–H(l) 3.47", "Si1–H(l) 3.54"], "structure_Å": "Si1 0.00 0.00 1.90; H2 1.15 0.76 2.45; H3 -1.06 1.25 1.50; H4 -0.78 -0.64 3.00; Cl5 2.04 -2.02 2.14; Si(s) 0.05 -1.37 -0.14; Co(s) -0.94 0.83 -0.04; Co(s) 2.19 -2.36 -0.08; H(l) 1.90 -4.82 2.69; H(l) -2.97 3.98 2.45; H(l) -3.42 0.31 2.76"}}, "notes": ["Some of the clean face's values are from a cell of another width."], "doubts": ["Some of these results are doubtful; see the notes after them."], "notes_on_the_results": {"doubts": ["On PET-MAD 6 of 56 starts of SiH3Cl* broke up, so it may split where it reaches the slab, as most of those starts put it in a ready hole in the layer. Its state is only the lowest that stayed whole."]}, "run_times": ["a search for a fragment's layers with the learned potential PET-MAD (228 atoms): 5,561 s on 16 vCPUs (AMD EPYC).", "anneals by molecular dynamics, and relaxations with a learned potential, and not DFT (158 atoms): 165 s on one shared H100.", "relaxations with a learned potential, and not DFT (158 atoms): 2 s on one shared H100.", "rev-vdW-DF2 relaxation of a slab in our DFT code, 4 runs (158 atoms): 248 to 273 s each on 16 vCPUs (AMD EPYC).", "rev-vdW-DF2 single point on a slab in our DFT code, with a search for lower electronic states, 3 runs (158 to 163 atoms): 77 to 3,427 s each on 16 vCPUs (AMD EPYC, Intel Xeon).", "a search for a fragment's poses with the learned potential PET-MAD (133 atoms): 544 s on 16 vCPUs (AMD EPYC).", "a search for a step's saddles with the learned potential PET-MAD, 2 runs (133 to 163 atoms): 1,445 to 2,033 s each on 16 vCPUs (Intel Xeon).", "a search for a fragment's poses among spectators with the learned potential PET-MAD (163 atoms): 1,125 s on 16 vCPUs (AMD EPYC).", "rev-vdW-DF2 search for a saddle and its ends in our DFT code, with the learned potential PET-MAD choosing the steps (163 atoms): 2,144 s on 16 vCPUs (Intel Xeon).", "r²SCAN+rVV10 single point on a slab in our DFT code, with a search for lower electronic states, 2 runs (158 to 163 atoms): 277 to 296 s each on 16 vCPUs (AMD EPYC).", "optB88-vdW single point on a slab in our DFT code, with a search for lower electronic states, 2 runs (158 to 163 atoms): 58 to 69 s each on 16 vCPUs (AMD EPYC).", "RPBE single point on a slab in our DFT code, with a search for lower electronic states, 2 runs (158 to 163 atoms): 49 to 242 s each on 16 vCPUs (AMD EPYC, Intel Xeon).", "rev-vdW-DF2 force constants of an adsorbate by finite differences in our DFT code (163 atoms): 718 s on 16 vCPUs (AMD EPYC)."]}